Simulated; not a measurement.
{"material": "amorphous W₆₃Mo₃₇", "nominal_atomic_percent": {"Mo": 37.0, "W": 63.0}, "how_its_cells_were_made": "The learned potential PET-MAD-S 1.6 cooled 6 melts of about 100 atoms (starting temperature 2800 to 3100 K) at 22 to 200 K/ps, with its pressure corrected to DFT's, to 45% of their starting temperature, and then to 300 K in a few ps. VASP, in r²SCAN at one k-point, without spin, then relaxed each glass's atoms and volume at 0 K. So fast a quench leaves more disorder than a real glass has, and the composition may really crystallise or unmix.", "cell": "Number 1 of 3. One cell's values scatter about the glass's.", "atoms_in_the_cell": {"Mo": 37, "W": 63}, "structure": {"method": "A learned potential's quench, relaxed in r²SCAN by VASP.", "cubic_cell_side_angstrom": 11.775, "positions_angstrom": {"Mo": [[5.48, 6.18, 9.65], [10.1, 6.08, 4.07], [7.61, 0.5, 6.77], [10.4, 2.94, 0.93], [1.11, 4.67, 4.28], [10.83, 5.0, 10.85], [6.3, 10.08, 5.69], [5.13, 1.68, 8.27], [7.93, 7.84, 5.09], [8.39, 4.41, 0.84], [4.53, 9.1, 10.05], [2.16, 1.65, 8.45], [0.44, 1.97, 6.14], [3.73, 10.76, 7.95], [5.44, 7.15, 5.09], [0.46, 1.97, 10.92], [6.23, 8.97, 3.23], [7.39, 6.61, 7.67], [4.95, 0.46, 5.96], [7.34, 1.22, 9.8], [2.07, 11.32, 10.48], [0.57, 7.8, 2.8], [7.83, 1.9, 0.98], [9.34, 2.13, 7.69], [7.31, 8.43, 9.7], [4.79, 11.16, 3.3], [11.38, 10.36, 10.64], [11.37, 8.96, 7.59], [3.37, 2.38, 10.86], [7.88, 5.44, 10.15], [11.26, 2.91, 3.42], [3.65, 5.0, 11.45], [3.05, 6.52, 9.15], [0.41, 6.85, 5.72], [8.7, 3.64, 3.49], [2.45, 8.03, 7.25], [6.07, 3.2, 10.98]], "W": [[3.47, 8.46, 2.86], [7.58, 10.83, 1.93], [9.41, 1.72, 5.18], [10.81, 10.19, 2.07], [4.04, 4.38, 4.42], [0.22, 6.26, 8.54], [4.41, 10.18, 0.81], [0.28, 0.66, 1.47], [8.98, 9.46, 11.66], [9.64, 0.29, 11.62], [1.65, 9.52, 0.67], [3.7, 7.52, 0.2], [7.75, 5.0, 5.62], [1.31, 3.54, 1.05], [11.56, 0.04, 4.26], [3.3, 2.69, 6.23], [1.28, 6.47, 11.53], [7.02, 1.03, 3.81], [2.83, 6.77, 4.88], [10.44, 8.94, 4.89], [6.12, 5.58, 0.42], [6.24, 10.75, 8.43], [9.6, 0.92, 2.62], [11.61, 3.36, 8.46], [10.76, 4.29, 5.98], [9.87, 6.89, 6.67], [5.33, 8.23, 7.6], [11.21, 0.7, 8.96], [10.36, 11.34, 6.64], [2.05, 10.73, 2.97], [4.39, 1.84, 3.7], [1.96, 4.8, 7.02], [11.16, 8.02, 0.27], [4.89, 6.18, 2.61], [7.51, 6.26, 2.93], [1.61, 4.25, 9.96], [6.39, 8.28, 0.67], [4.08, 3.93, 8.81], [9.44, 4.91, 8.23], [1.87, 2.08, 3.47], [3.81, 9.53, 5.29], [5.44, 1.1, 1.13], [1.22, 9.39, 5.18], [2.83, 0.75, 1.13], [2.4, 0.19, 5.44], [6.3, 3.61, 2.59], [9.15, 8.26, 2.55], [6.91, 3.67, 8.23], [4.58, 0.19, 10.4], [8.99, 10.83, 9.14], [4.79, 5.42, 6.85], [11.13, 5.58, 1.81], [6.84, 10.8, 11.18], [3.89, 3.45, 1.7], [8.65, 10.7, 4.39], [8.46, 9.29, 7.2], [1.37, 8.63, 9.76], [9.82, 7.63, 9.47], [8.76, 6.87, 0.32], [9.28, 2.88, 10.24], [6.29, 2.88, 5.69], [2.31, 5.79, 2.21], [1.22, 10.94, 7.67]]}}, "density": {"method": "The volume that VASP's r²SCAN gave after the learned potential's quench.", "known_error": "Against 31 measured amorphous metals it was 3% high on average, and its root-mean-square error in a change was 9%.", "g_per_cm3": 15.4}, "resistivity": {"method": "Calculated by the Kubo–Greenwood formula, in r²SCAN without spin, by our plane-wave PAW DFT code, at 500 eV on a shifted 3×3×3 mesh. The formula's delta function is broadened to a half-width of 0.1 eV at 1/e of its height. The conductivity is averaged over the axes. The structure is VASP's relaxed one, with no thermal motion, so the temperature enters only by the Fermi function. Spin–orbit coupling, localisation beyond the cell, and a real sample's impurities, voids and surfaces are left out.", "known_error": "It narrowly missed our bar on 93 measured amorphous metals with under 40% of Mn, Fe and Co. It was about 10% low on average, and the root-mean-square error of the logarithm was 26% (32% among films), against 53% for one constant. By a split made afterwards, the 71 that are based on transition metals give 21% against 28%, with 83% of clearly different pairs in the right order, where our bar is 85%. All ten that measure over 300 µΩ cm came out at 0.4 to 0.7 of that. Only one of the 93 held nitrogen, and none was a boride or phosphide of an early transition metal.", "cautions": ["Some of these results are doubtful; see the notes after them."], "at_300_k_microohm_cm": 124.0, "at_other_broadenings_microohm_cm": {"0.05 eV": 126.0, "0.2 eV": 121.0, "0.4 eV": 116.0}, "notes_on_the_results": {"cautions": ["In this cell, Bragg reflections are stronger than in most of our glasses, and such partial order can lower the resistivity.", "Among the checked alloys that were calculated at 100 to 200 µΩ cm, one constant did as well as this method (22%), so a small difference from another such alloy may not be real."]}}, "density_of_states": {"method": "Our sums over the same levels, in r²SCAN without spin, by our plane-wave PAW DFT code, each broadened by exp(−x²/s²) with s = 0.15 eV, and counting both spins.", "known_error": "It wasn't checked against measurements. A measured Sommerfeld coefficient is larger than the bare one, by the electrons' coupling to vibrations and spins.", "at_the_fermi_level_per_ev_and_atom": 0.73}, "run_times": ["r²SCAN ground state and Kubo–Greenwood sums in our DFT code (100 atoms): 366 s on 16 vCPUs (AMD EPYC)."]}